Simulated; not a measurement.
{"step": "CCHCHCCCHO* + O* → CCHCHCCCO* + OH*", "face": "Rh(211)", "about": "Part of a network of reactions for the thermal atomic layer deposition of Rh on itself. The slab was cut from the crystal at rev-vdW-DF2's lattice (a = 3.811 Å), and is 8.4 Å thick, with its lowest 50% of atoms held. It has (111) terraces three atoms wide, between (100) steps. In rev-vdW-DF2's tests of this slab with Cl, CO and an adatom, a finer k-mesh than the energies' moved an energy of adsorption by up to 0.02 eV (1.3%), a wider cell (where the site was the same) by 0.006 eV (0.4%), and more held layers by 0.03 eV (1.7%), where the percentages are of those energies' mean size. The clean slab has no moment in rev-vdW-DF2, but r²SCAN+rVV10 has a magnetic state that is 2 meV an atom lower, which isn't used.", "method": "Plane-wave PAW DFT in our DFT code. rev-vdW-DF2 made the structures and vibrations, from starts that learned potentials proposed, and r²SCAN+rVV10, optB88-vdW and RPBE are single points on those structures. optB88-vdW is close kin to rev-vdW-DF2, so their agreement shows little, and RPBE has no dispersion, so it binds large fragments too weakly. A star marks what is adsorbed. Each fragment is alone in its cell on a clean face, where a film that grows is crowded and rough. Energies are electronic, with no zero-point energy unless they say so. The slab is Rh72, with its lowest 36 atoms held, in a cell of 1.07 nm² by 25 Å, with a dipole correction. Its k-mesh is 2×2 shifted for structures and 3×3 for energies, which are extrapolated from a Gaussian smearing of 0.2 eV. Each energy had a search for lower electronic states. rev-vdW-DF2's also tested for a magnet, and the other methods have spin only where it found one. Wavenumbers are with the slab held still, so by the reduced mass the stretch of a bond to one of its atoms is too low, by up to about half where that atom is much the lighter. Reactants and products are each at their lowest found, and apart, from runs that aren't among those timed here. Atoms count as bonded within 1.22 times the sum of their covalent radii plus 0.1 Å, and hollows of different stacking aren't told apart.", "search": "The learned potential PET-MAD began 18 scans and 40 guesses with the bonds half made, and refined the lowest, which it also tried at 24 other places. Another learned potential climbed from 32 copies of the lowest tops. DFT tried 3 of the lowest paths, and a lower one may exist. Moves between sites and conformers are taken to be faster than the step. One calculator jumped between all these structures, which is the likely cause of any warning on its trajectory's energy.", "known_errors": ["Against 15 barriers of small molecules on Ru, Rh, Ir and NiAl, derived from measurements (three are those of functionals that match molecular beams, one of them RPBE), the mean absolute error was 0.41 eV (46% of the mean size) in rev-vdW-DF2, 0.50 (55%) in r²SCAN+rVV10, 0.35 (39%) in optB88-vdW and 0.16 (18%) in RPBE. On average rev-vdW-DF2 put the 7 from the gas 0.56 eV (77%) too low, the 5 splittings on the surface 0.29 eV (31%) too low and the 3 recombinations 0.28 eV (22%) too high. In rev-vdW-DF2, 29 differences between them of over 0.2 eV (0.87 on average) were 58% off, and 86% had the right sign. So rev-vdW-DF2 missed our pass mark (0.2 eV and 25%, with differences under 50% off and 85% right in sign). RPBE met it. Trends between faces are barely tested. No measured case had a halogen, a precursor or a large ligand, or was on Mo or a silicide.", "A random 162 steps were searched again on PET-MAD alone, about three times as hard and from another seed. In rev-vdW-DF2 its top was over 0.1 eV lower (about 14% of a typical barrier) in 24, and that much higher in 11. Only 10 of the lower ones were converged saddles that lead to the products, and those were at most 0.5 eV lower.", "As a test of the program alone, VASP made r²SCAN+rVV10 single points on the same structures for 1099 steps of smaller fragments without spin. Its barriers differed from our DFT code's by a mean 0.004 eV (0.6% of their mean size), and by at most 0.03."], "outcome": "The top is a saddle that was converged on DFT's forces, with a negative curvature along its mode. DFT relaxations from its two sides gave the structures before and after it. Those could stop at 0.05 eV/Å, so either may be a shelf and no true minimum.", "top_above_the_reactants_eV": {"rev-vdW-DF2": 1.36, "r²SCAN+rVV10": 1.43, "optB88-vdW": 1.37, "RPBE": 1.47, "range": "0.11 eV, 8% of their mean size (0.07 eV without RPBE)"}, "reaction_energy_eV": {"rev-vdW-DF2": -0.07, "r²SCAN+rVV10": -0.21, "optB88-vdW": 0.02, "RPBE": 0.01, "range": "0.23 eV, of values near zero (0.23 eV without RPBE)", "signs": "too near zero to tell"}, "rates": {"about": "By transition-state theory, at kT/h over the highest in free energy of the top and the two sides, with no tunnelling, diffusion or count of equivalent paths. Where two fragments meet, a constant is per site, and is to be multiplied by both coverages. The adsorbate's atoms vibrate harmonically on a rigid slab, with imaginary modes and those under 50 cm⁻¹ raised to that, which understates the entropy of what is loosely bound.", "°C": [200, 300, 400], "forward": {"rev-vdW-DF2_zero_point_change_to_the_top_eV": -0.19, "rev-vdW-DF2_prefactor_over_the_top_at_300_°C_per_s": "6.1e+12", "log10_rate_constant_per_s": {"rev-vdW-DF2": [0.2, 2.5, 4.1], "r²SCAN+rVV10": [-0.5, 1.9, 3.5], "optB88-vdW": [0.1, 2.4, 4.0], "RPBE": [-1.0, 1.5, 3.2], "range": [1.2, 1.0, 0.9], "range_without_RPBE": [0.7, 0.6, 0.6]}}, "backward": {"rev-vdW-DF2_zero_point_change_to_the_top_eV": -0.17, "rev-vdW-DF2_prefactor_over_the_top_at_300_°C_per_s": "4.2e+12", "log10_rate_constant_per_s": {"rev-vdW-DF2": [-0.9, 1.5, 3.1], "r²SCAN+rVV10": [-3.1, -0.3, 1.6], "optB88-vdW": [0.0, 2.2, 3.8], "RPBE": [-1.3, 1.2, 2.9], "range": [3.1, 2.5, 2.2], "range_without_RPBE": [3.1, 2.5, 2.2]}}}, "in_rev-vdW-DF2": {"apart": {"CCHCHCCCHO*": "C to 3 Rh; C to 1 Rh (×2); C to 2 Rh (×2); O to 1 Rh", "O*": "O to 2 Rh", "CCHCHCCCO*": "C to 3 Rh (×2); C to 1 Rh (×2); C to 2 Rh (×2); O to 1 Rh", "OH*": "O to 2 Rh"}, "along_the_path": {"before": {"eV_against_the_top_on_the_structures_mesh": -1.1, "parting_C8–H9_Å": 1.11, "forming_H9–O11_Å": 3.32, "bonded": "C to 3 Rh; C to 1 Rh (×2); C to 2 Rh (×2); O to 1 Rh; O to 2 Rh"}, "top": {"eV_against_the_top_on_the_structures_mesh": 0.0, "parting_C8–H9_Å": 1.47, "forming_H9–O11_Å": 1.16, "bonded": "C to 3 Rh; C to 1 Rh (×2); C to 2 Rh (×2); O to 1 Rh; O to 2 Rh"}, "after": {"eV_against_the_top_on_the_structures_mesh": -1.28, "parting_C8–H9_Å": 3.24, "forming_H9–O11_Å": 0.98, "bonded": "C to 3 Rh (×2); C to 1 Rh (×3); C to 2 Rh; O to 2 Rh"}}, "at_the_top": {"bonds_to_the_slab_Å": {"C1–Rh(s)": [1.98, 1.98, 2.06], "C2–Rh(s)": [2.26], "C4–Rh(s)": [2.26], "C6–Rh(s)": [2.02, 2.12], "C7–Rh(s)": [2.09, 2.16], "O10–Rh(s)": [2.12], "O11–Rh(s)": [2.0, 2.01]}, "own_bonds_Å": {"C1–C2": 1.47, "C2–C4": 1.48, "C4–C6": 1.44, "C6–C7": 1.44, "C7–C8": 1.45, "C8–O10": 1.26, "H9–O11": 1.16}, "bader_charge_e": -1.49, "bader_charges_e": {"C1": -0.33, "C2": -0.07, "C4": -0.05, "C6": -0.18, "C7": -0.21, "C8": 0.67, "O10": -1.03, "O11": -0.86}, "work_function_eV": {"clean": 5.15, "with_it": 5.05}, "d_band_centre_of_the_bonded_atoms_when_clean_eV": -1.77, "largest_move_of_a_slab_atom_Å": 0.25, "wavenumbers_cm-1": "1173i 144 161 231 262 277 304 311 333 354 375 399 429 468 496 502 567 605 691 746 793 850 916 1036 1098 1134 1215 1260 1305 1368 1400 2980 3008", "structure_Å": "C1 0.00 0.00 0.23; C2 -0.37 -1.06 1.17; H3 -0.96 -0.76 2.05; C4 0.54 -2.20 1.42; H5 0.56 -2.58 2.45; C6 1.61 -2.60 0.54; C7 3.01 -2.89 0.54; C8 3.95 -3.70 1.29; H9 3.61 -5.08 1.67; O10 5.20 -3.57 1.32; O11 3.32 -6.19 1.50; Rh(s) -0.72 -0.58 -1.52; Rh(s) -0.42 1.87 -0.53; Rh(s) 1.76 0.32 -0.62; Rh(s) -1.98 -2.19 0.07; Rh(s) 0.04 -3.96 0.08; Rh(s) 1.41 -2.23 -1.44; Rh(s) 3.48 -3.96 -1.27; Rh(s) 3.84 -1.37 -0.63; Rh(s) 5.97 -3.10 -0.59; Rh(s) 1.98 -5.81 0.05; Rh(s) 4.21 -7.31 0.10"}}, "run_times": ["a search for a fragment's poses with the learned potential PET-MAD (82 atoms): 884 s on 16 vCPUs (AMD EPYC).", "a search for a step's saddles with the learned potential PET-MAD (83 atoms): 3,095 s on 16 vCPUs (Intel Xeon).", "rev-vdW-DF2 search for a saddle and its ends in our DFT code, with the learned potential PET-MAD choosing the steps (83 atoms): 1,247 s on 16 vCPUs (AMD EPYC).", "rev-vdW-DF2 relaxation of a slab in our DFT code (72 atoms): 34 s on 16 vCPUs (AMD EPYC).", "rev-vdW-DF2 single point on a slab in our DFT code, with a search for lower electronic states, 3 runs (72 to 83 atoms): 25 to 1,016 s each on 16 vCPUs (AMD EPYC, Intel Xeon).", "r²SCAN+rVV10 single point on a slab in our DFT code, with a search for lower electronic states, 2 runs (72 to 83 atoms): 122 to 157 s each on 16 vCPUs (AMD EPYC).", "optB88-vdW single point on a slab in our DFT code, with a search for lower electronic states, 2 runs (72 to 83 atoms): 38 to 72 s each on 16 vCPUs (AMD EPYC).", "RPBE single point on a slab in our DFT code, with a search for lower electronic states, 2 runs (72 to 83 atoms): 29 to 61 s each on 16 vCPUs (AMD EPYC, Intel Xeon).", "searches for saddles and their ends with a learned potential, and not DFT (83 atoms): 36 s on one shared H100.", "rev-vdW-DF2 force constants of an adsorbate by finite differences in our DFT code, 2 runs (83 atoms): 489 to 929 s each on 16 vCPUs (AMD EPYC, Intel Xeon)."]}